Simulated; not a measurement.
{"formula": "ScTiNiCu", "space_group": "F-43m", "property": "Bader charges", "method": {"name": "r²SCAN, with Bader's analysis of the density", "program": "our DFT code", "known_error": "In our tests on over 100 crystals, our DFT code's and VASP's mean charges of an element differed by 0.01 e in the median, and by about 0.3 e at most, in perchlorates, where our DFT code's match a calculation with all the electrons."}, "notes": ["A Bader charge is not an oxidation state: in a salt it's usually smaller, and in an alloy it also counts how the atoms share the space.", "Our own script averages the atoms' charges, and gives any maximum of the density on a bond between two like atoms of a non-metal or metalloid to those atoms.", "Electrons between the atoms, as in an electride, count as an atom's unless the density has a maximum there."], "structure": {"cell": {"a": 6.213}, "sites": [["Sc", "4a", 0, 0, 0], ["Ti", "4b", 0.5, 0.5, 0.5], ["Ni", "4c", 0.25, 0.25, 0.25], ["Cu", "4d", 0.75, 0.75, 0.75]], "relaxed_in": "r²SCAN", "starting_structure": "a calculated one from the Open Quantum Materials Database"}, "values": {"mean_charges_e": {"Sc": 1.53, "Ti": 1.25, "Ni": -1.53, "Cu": -1.24}, "mean_basin_volumes_Å3": {"Sc": 10.4, "Ti": 11.5, "Ni": 19.7, "Cu": 18.4}}, "ground_state": {"method": "r²SCAN", "program": "our DFT code", "energy_above_hull_meV_per_atom": 104, "magnetic_order": "none"}, "run_times": {"this_property": ["Our DFT code, r²SCAN single point with Bader charges (4 atoms, 15×15×15 k-mesh): 14 s on 4 vCPUs (AMD EPYC)."]}}